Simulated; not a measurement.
{"formula": "RhSF", "space_group": "P3m1", "property": "point defect", "of": {"defect": "S vacancy"}, "method": {"name": "HSE06 supercell at one k-point, with the atoms held where r²SCAN+rVV10 left them after a search in PBEsol, and corrected for its size", "program": "VASP 6.6.1, with our DFT code for the band gap and the permittivities, and pydefect 0.10.1 for the correction", "known_error": "Seven anion vacancies' levels were 0.5 eV from measured ones on average."}, "notes": ["Charges from +2 to −4 were calculated, in a supercell of 54 atoms whose images lie 9.8 Å apart. There, at one mean-value k-point, away from Γ, VASP relaxed 17 defect structures with PBEsol, and then, with r²SCAN+rVV10, the best at each charge that the defect held. A relaxation stops, often at its first step in the second functional, once it is predicted to gain under 4 meV more in the first or 8 meV in the second, and that gain is counted. One that runs out of steps may have up to 50 meV left. The size correction (after Kumagai and Oba) uses a static permittivity of 5.0 to 17.5 by axis.", "Each charge's spin was chosen at a k-point that splits degenerate levels, and in PBEsol unless another came close there, so a higher one may be the true one.", "The remaining notes are on the crystal's structure and ground state.", "In our tests on compounds of Rh, Ir, Pd, Pt or Au with oxygen or a halogen, the gap in r²SCAN+rVV10 was typically 30 to 50% narrower than HSE06's, which may itself be too wide."], "caution": "Some of these results are doubtful; see the notes after them.", "structure": {"cell": {"a": 3.276, "c": 4.817}, "sites": [["Rh", "1a", 0, 0, 0], ["S", "1b", "1/3", "2/3", 0.2467], ["F", "1c", "2/3", "1/3", 0.7524]], "relaxed_in": "r²SCAN+rVV10", "starting_structure": "a guess, made by putting other elements into another crystal's structure, and relaxing or resizing it with learned potentials"}, "values": {"host_band_gap_eV": 2.05, "stable_charges": [0, -1, -2], "further_charges_may_be_stable": true, "transition_levels": [{"charges": "0/-1", "above_valence_band_eV": 0.66, "below_conduction_band_eV": 1.39}, {"charges": "-1/-2", "above_valence_band_eV": 1.88, "below_conduction_band_eV": 0.17}]}, "ground_state": {"method": "r²SCAN+rVV10", "program": "our DFT code", "energy_above_hull_meV_per_atom": 0, "magnetic_order": "none"}, "notes_on_the_results": {"notes": ["VASP then ran HSE06 on three of the defect's structures and on the perfect cell, with the atoms held. Those are the states that were stable in r²SCAN or might become so, and the hybrid hasn't tested any other charge. The valence-band top is the perfect cell's highest level, moved by r²SCAN's step from its k-point to the true top, and the gap of 2.0 eV is HSE06's by our DFT code.", "As the Fermi level rises through the gap, the defect's charge goes from 0 to −1, then −2. (0/−1) lies 0.66 eV above the valence-band top and 1.39 eV below the conduction-band bottom. (−1/−2) lies 1.88 eV above the valence-band top and 0.17 eV below the conduction-band bottom. No positive state was found to be stable in the gap.", "Counting from the valence-band top, the study from r²SCAN+rVV10's energies, in the same gap, has (0/−1) at 1.03 eV; (−1/−2) at 1.62 eV.", "At a charge of 0, its 3 nearest Rh (at first 2.23 Å away) move about 0.05 Å inwards. At a charge of −1, with one unpaired electron and 90% of the atoms' spin on three Rh, its 3 nearest Rh (at first 2.23 Å away) move about 0.05 Å inwards. At a charge of −2, with two unpaired electrons and 90% of the atoms' spin on three Rh, its 3 nearest Rh (at first 2.23 Å away) move about 0.05 Å inwards.", "That near the conduction-band bottom, and at so high a charge, (−1/−2) may not lie in the gap at all, given the error of the correction for the cell's size.", "The study in r²SCAN has these doubts, which the hybrid hasn't tested. With the Fermi level at the valence-band top, F on S's site and a distant vacancy of F together cost 0.7 eV less, so there this vacancy may turn into such a pair."]}, "run_times": {"this_property": ["Our DFT code, r²SCAN single point, 2 runs (3 atoms): 3 s (972 k-points) and 4 s (240 k-points) on 4 vCPUs.", "Our DFT code, r²SCAN single point with band energies, 3 runs (3 atoms, 240 k-points): from 3 s (bands at 17 k-points) to 6 s (bands at 193 k-points) on 4 vCPUs (AMD EPYC), summing to 13 s.", "Our DFT code, HSE06 single point with band energies (3 atoms, 384 k-points, bands at 3 k-points): 14 s on 16 vCPUs (Intel Xeon).", "Our DFT code, r²SCAN single point with band energies (3 atoms, 450 k-points, bands at 4 k-points): 7 s on 4 vCPUs (Intel Xeon).", "Our DFT code, r²SCAN DFPT Γ-point phonons, permittivity and Born charges with their ground state (3 atoms, 384 k-points, further k-points of its own for the field's response): 19 s on 4 vCPUs (Intel Xeon).", "pydefect, finite-size charge corrections, 21 runs: 1 to 3 s each on 4 vCPUs, summing to 47 s.", "Its runs, timed or not, include those on the perfect crystal, and the semilocal search for the defect's structures."]}}